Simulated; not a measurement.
{"formula": "Zn4TeSe3", "space_group": "R3m", "property": "shifts of the vibrations at Γ with pressure", "method": {"name": "harmonic modes at Γ, from force constants by displacements in r²SCAN+rVV10, in cells with 2% less and more volume, with the shape and atoms relaxed", "program": "The DFT code, with our own scripts for the modes and their slopes", "known_error": "In our tests on 14 insulators without moments, half of 62 measured slopes, all under 10 cm⁻¹ per GPa, were met within 0.4, and nine in ten within 1.1."}, "notes": ["A Grüneisen parameter is −d ln ν/d ln V, and a slope is that times the frequency over the bulk modulus, both at zero pressure and 0 K.", "Under 50 cm⁻¹ neither a Grüneisen parameter nor a slope counts as a value, since a small error in the forces can change them much.", "In our tests, two codes' Grüneisen parameters differed by up to 0.15 for lines above 170 cm⁻¹, and mostly by up to 0.4 for those from 90 to 150, and none under 90 was compared. For a line near 90 cm⁻¹ that pressure softens fast, they were −5.9 and −4.4.", "Polar modes are taken at their transverse frequencies.", "The values leave out spin–orbit coupling.", "The remaining notes are on the crystal's structure and ground state.", "Without spin–orbit coupling, a narrow gap in r²SCAN+rVV10 of a compound of Sb, Te, Hg or Tl can be too wide as well as too narrow.", "With spin–orbit coupling a gap in r²SCAN+rVV10 is usually too narrow, so it needn't be nearer the real one than the gap without."], "values": {"highest_mode_slope_cm-1_per_GPa": 4.9, "highest_mode_gruneisen_parameter": 1.29, "least_gruneisen_parameter_of_modes_from_50_cm-1": -1.3, "modes": [{"frequency_cm-1": 38, "symmetry": "E", "allowed_in": "Raman and infrared", "gruneisen_parameter": null, "slope_cm-1_per_GPa": null, "kinetic_energy_and_motion": "Zn 41%, Te 38%, Se 20%"}, {"frequency_cm-1": 43, "symmetry": "E", "allowed_in": "Raman and infrared", "gruneisen_parameter": null, "slope_cm-1_per_GPa": null, "kinetic_energy_and_motion": "Zn 49%, Se 48%"}, {"frequency_cm-1": 52, "symmetry": "E", "allowed_in": "Raman and infrared", "gruneisen_parameter": -1.3, "slope_cm-1_per_GPa": -1.1, "kinetic_energy_and_motion": "Zn 51%, Se 45%"}, {"frequency_cm-1": 104, "symmetry": "A1", "allowed_in": "Raman and infrared", "gruneisen_parameter": 1.0, "slope_cm-1_per_GPa": 1.7, "kinetic_energy_and_motion": "Zn 40%, Te 34%, Se 26%"}, {"frequency_cm-1": 111, "symmetry": "A1", "allowed_in": "Raman and infrared", "gruneisen_parameter": 1.1, "slope_cm-1_per_GPa": 2.0, "kinetic_energy_and_motion": "Se 50%, Zn 49%"}, {"frequency_cm-1": 165, "symmetry": "A1", "allowed_in": "Raman and infrared", "gruneisen_parameter": 0.6, "slope_cm-1_per_GPa": 1.5, "kinetic_energy_and_motion": "Zn 51%, Se 38%"}, {"frequency_cm-1": 192, "symmetry": "A1", "allowed_in": "Raman and infrared", "gruneisen_parameter": 1.62, "slope_cm-1_per_GPa": 4.9, "kinetic_energy_and_motion": "Zn 61%, Te 29%; stretches Zn–Te"}, {"frequency_cm-1": 196, "symmetry": "E", "allowed_in": "Raman and infrared", "gruneisen_parameter": 1.95, "slope_cm-1_per_GPa": 6.1, "kinetic_energy_and_motion": "Zn 53%, Se 47%; stretches Zn–Se"}, {"frequency_cm-1": 197, "symmetry": "E", "allowed_in": "Raman and infrared", "gruneisen_parameter": 2.02, "slope_cm-1_per_GPa": 6.3, "kinetic_energy_and_motion": "Zn 51%, Se 47%; stretches Zn–Se"}, {"frequency_cm-1": 199, "symmetry": "E", "allowed_in": "Raman and infrared", "gruneisen_parameter": 2.08, "slope_cm-1_per_GPa": 6.6, "kinetic_energy_and_motion": "Se 52%, Zn 48%; stretches Zn–Se"}, {"frequency_cm-1": 202, "symmetry": "E", "allowed_in": "Raman and infrared", "gruneisen_parameter": 1.41, "slope_cm-1_per_GPa": 4.5, "kinetic_energy_and_motion": "Zn 64%, Te 34%; stretches Zn–Te"}, {"frequency_cm-1": 212, "symmetry": "A1", "allowed_in": "Raman and infrared", "gruneisen_parameter": 1.57, "slope_cm-1_per_GPa": 5.3, "kinetic_energy_and_motion": "Zn 54%, Se 45%; stretches Zn–Se"}, {"frequency_cm-1": 228, "symmetry": "A1", "allowed_in": "Raman and infrared", "gruneisen_parameter": 1.25, "slope_cm-1_per_GPa": 4.5, "kinetic_energy_and_motion": "Zn 50%, Se 47%; stretches Zn–Se"}, {"frequency_cm-1": 239, "symmetry": "A1", "allowed_in": "Raman and infrared", "gruneisen_parameter": 1.29, "slope_cm-1_per_GPa": 4.9, "kinetic_energy_and_motion": "Zn 53%, Se 45%; stretches Zn–Se"}], "bulk_modulus_GPa": 63, "percent_change_of_axes_for_1_percent_of_volume": {"a": 0.34, "c": 0.32}}, "structure": {"cell": {"a": 4.07, "c": 39.843}, "sites": [["Zn", "3a", 0, 0, 0], ["Zn", "3a", 0, 0, 0.2418], ["Zn", "3a", 0, 0, 0.4943], ["Zn", "3a", 0, 0, 0.7469], ["Te", "3a", 0, 0, 0.3077], ["Se", "3a", 0, 0, 0.061], ["Se", "3a", 0, 0, 0.5557], ["Se", "3a", 0, 0, 0.8083]], "relaxed_in": "r²SCAN+rVV10", "starting_structure": "a calculated one from the Alexandria database"}, "ground_state": {"method": "r²SCAN+rVV10", "program": "dft", "energy_above_hull_meV_per_atom": 23, "magnetic_order": "none"}, "notes_on_the_results": {"notes": ["A separate calculation of its harmonic spectrum, by frozen waves, found no imaginary mode at its own wavevectors."]}, "run_times": {"this_property": ["r²SCAN+rVV10 relaxation in a fixed cell, 5 runs (8 atoms, 256 k-points): from 6 s (1 step) to 14 s (4 steps) on 16 vCPUs (AMD EPYC), summing to 50 s.", "r²SCAN+rVV10 finite-difference Γ-point phonons with their ground state, 4 runs (8 atoms): from 55 s (128 k-points) to 2.6 min (432 k-points) on 16 vCPUs (AMD EPYC), summing to 7.0 min.", "Together these used 2.1 vCPU-hours."]}}